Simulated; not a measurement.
{"formula": "Sc5RuCu4", "space_group": "P4/mmm", "property": "orbital make-up of the electronic states", "method": {"name": "r²SCAN, with Löwdin's projections of the states", "program": "our DFT code", "known_error": "In our tests on 61 crystals, our DFT code and VASP agreed within 0.05 eV on a centre and 1 point on a share nine times in ten, but another choice of orbitals often changes a share by 10 to 60% of itself, and typically moves a centre by 0.1 eV, or by 0.3 for an early metal's d and 0.7 for a metal's p."}, "notes": ["Our DFT code projects the states on free atoms' orbitals, made orthogonal by Löwdin's method, and our own script averages over energy, so counts and shares are approximate.", "A shell's centre is the mean energy of the middle 80% of its filled states, over all its element's atoms, and its marks are the means around their 10% and 90% points. Its count includes its share of the bonds, so a formally empty shell has one too.", "Energies are from the Fermi level, and states are counted down to −12 eV, or −17 for Sc 3d. A shell may have gaps between its marks, so its centre is a mean and needn't be a level. Weight in a distant band can pull a mark far out, and the centre too.", "Densities of states are of both spins, and are converged to about 5%, except beside narrow peaks and in dips. Those at the Fermi level are averaged over about 0.1 eV, so beside a steep edge they take in its tail.", "The rest of the states lies in shells that aren't named, such as most elements' outer s, or in no orbital, as between the atoms. Most metals' empty p shells aren't projected on, so their neighbours' counts and shares take in part of that weight.", "The d shell of Sc is wide enough to take in part of the neighbours' states, so its weight in the filled states and at the Fermi level can be too high."], "values": {"filled_shells": {"Sc 3d": {"electrons_per_atom": 1.9, "centre_eV": -1.95, "lower_mark_eV": -4.0, "upper_mark_eV": -0.3}, "Ru 4d": {"electrons_per_atom": 7.6, "centre_eV": -2.05, "lower_mark_eV": -3.4, "upper_mark_eV": -1.1}, "Cu 3d": {"electrons_per_atom": 9.7, "centre_eV": -3.37, "lower_mark_eV": -3.9, "upper_mark_eV": -2.8}}, "states_at_the_fermi_level_per_eV_per_atom": 0.65, "mean_states_per_eV_per_atom_in_ranges_from_the_fermi_level": {"−1.5 to 0 eV": 0.64, "−0.3 to 0 eV": 0.65, "0 to 0.3 eV": 0.63, "0 to 1.5 eV": 0.74}, "shares_at_the_fermi_level_percent": {"Sc 3d": 56, "Cu 3d": 7, "Ru 4d": 5, "the rest": 32}, "states_at_the_fermi_level_per_eV_per_atom_of_its_element": {"Sc 3d": 0.73, "Ru 4d": 0.31, "Cu 3d": 0.11}}, "structure": {"cell": {"a": 3.229, "c": 16.137}, "sites": [["Sc", "1a", 0, 0, 0], ["Sc", "2g", 0, 0, 0.2009], ["Sc", "2g", 0, 0, 0.4045], ["Ru", "1d", 0.5, 0.5, 0.5], ["Cu", "2h", 0.5, 0.5, 0.0996], ["Cu", "2h", 0.5, 0.5, 0.3015]], "relaxed_in": "r²SCAN", "starting_structure": "a calculated one from the Alexandria database"}, "ground_state": {"method": "r²SCAN", "program": "our DFT code", "energy_above_hull_meV_per_atom": 2, "magnetic_order": "none"}, "notes_on_the_results": {"notes": ["Within 1.5 eV of the Fermi level the density of states, per eV and atom and averaged over about 0.1 eV, is highest (1.31) at +0.65 eV. It stays above half of that from +0.28 to +0.88 eV. Within 1.5 eV of the Fermi level it is lowest (0.36) at +1.20 eV."]}, "run_times": {"this_property": ["Our DFT code, r²SCAN single point with density of states (10 atoms, 363 k-points, 1,600-point k-mesh for the density of states): 14 s on 16 vCPUs (AMD EPYC)."]}}